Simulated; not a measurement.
{"formula": "DyBi2O4Br", "space_group": "P4/mmm", "property": "infrared spectrum", "method": {"name": "r²SCAN, from the harmonic vibrations at Γ and the Born charges", "program": "our DFT code", "known_error": "In our tests of r²SCAN on 200 measured infrared and Raman lines of 41 crystals, half of the frequencies were within 1.6% and nine in ten within 7%, soft ones worst, but no intensity was compared with a measurement; none of those tests used our PAW files with 4f in the core."}, "notes": ["By symmetry, the optical modes are 2A1g + B1g + 3Eg, seen in Raman spectra alone; 3A2u + 4Eu, seen in infrared spectra alone; and B2u, seen in neither.", "Only a few kinds of bond are examined in naming a mode's motion, so it may also stretch others.", "The lines are at their harmonic, transverse frequencies. Stability away from Γ wasn't calculated. Intensities are areas, averaged over directions and for a mole of the formula as it's written. A relative one has the largest as 100, and is null where symmetry forbids the line. Brackets give the direction of the field that is absorbed. Only the main shares of the kinetic energy are given.", "The values leave out spin–orbit coupling.", "The remaining notes are on the crystal's structure and ground state.", "Dy is calculated as trivalent, with its 4f electrons held in the core, so their moment and levels are left out. Its PAW file is pslibrary's, regenerated with an added f projector that was set by agreement with VASP.", "The gap in r²SCAN is typically 20 to 30% too narrow, by our tests.", "With spin–orbit coupling a gap in r²SCAN is usually too narrow, so it needn't be nearer the real one than the gap without.", "The ground state's values with spin–orbit coupling are our DFT code's without it, plus the changes that VASP finds in r²SCAN, since our DFT code can't add it with our PAW files that hold 4f electrons in the core."], "caution": "The crystal's structure or ground state is in some doubt; see the notes after the results.", "values": {"infrared_active_lines": 7, "strongest_line_cm-1": 269, "its_intensity_km_per_mol": 4480, "total_intensity_km_per_mol": 6979, "highest_polar_longitudinal_frequency_cm-1": 539, "lines": [{"frequency_cm-1": 59, "symmetry": "Eg", "relative_intensity": null, "raman_active": true, "kinetic_energy": "Bi 96%"}, {"frequency_cm-1": 69, "symmetry": "Eu (⊥ c)", "relative_intensity": 6, "raman_active": false, "kinetic_energy": "Br 88%"}, {"frequency_cm-1": 79, "symmetry": "A2u (∥ c)", "relative_intensity": 3, "raman_active": false, "kinetic_energy": "Br 86%"}, {"frequency_cm-1": 106, "symmetry": "Eu (⊥ c)", "relative_intensity": 1, "raman_active": false, "kinetic_energy": "Dy 70%, Bi 28%"}, {"frequency_cm-1": 124, "symmetry": "A1g", "relative_intensity": null, "raman_active": true, "kinetic_energy": "Bi 96%"}, {"frequency_cm-1": 194, "symmetry": "A2u (∥ c)", "relative_intensity": 0, "raman_active": false, "kinetic_energy": "Dy 64%, Bi 33%"}, {"frequency_cm-1": 269, "symmetry": "Eu (⊥ c)", "relative_intensity": 100, "raman_active": false, "kinetic_energy": "O 90%", "motion": "stretches Dy–O and Bi–O"}, {"frequency_cm-1": 277, "symmetry": "Eg", "relative_intensity": null, "raman_active": true, "kinetic_energy": "O 96%", "motion": "stretches Bi–O and Dy–O"}, {"frequency_cm-1": 310, "symmetry": "B2u", "relative_intensity": null, "raman_active": false, "kinetic_energy": "O 100%", "motion": "stretches Dy–O and Bi–O"}, {"frequency_cm-1": 417, "symmetry": "A2u (∥ c)", "relative_intensity": 30, "raman_active": false, "kinetic_energy": "O 91%", "motion": "stretches Dy–O and Bi–O"}, {"frequency_cm-1": 436, "symmetry": "B1g", "relative_intensity": null, "raman_active": true, "kinetic_energy": "O 100%", "motion": "stretches Dy–O and Bi–O"}, {"frequency_cm-1": 462, "symmetry": "Eu (⊥ c)", "relative_intensity": 16, "raman_active": false, "kinetic_energy": "O 100%", "motion": "stretches Bi–O"}, {"frequency_cm-1": 465, "symmetry": "Eg", "relative_intensity": null, "raman_active": true, "kinetic_energy": "O 100%", "motion": "stretches Dy–O and Bi–O"}, {"frequency_cm-1": 547, "symmetry": "A1g", "relative_intensity": null, "raman_active": true, "kinetic_energy": "O 96%", "motion": "stretches Dy–O and Bi–O"}]}, "structure": {"cell": {"a": 3.876, "c": 9.256}, "sites": [["Dy", "1a", 0, 0, 0], ["Bi", "2h", 0.5, 0.5, 0.2677], ["O", "4i", 0, 0.5, 0.1485], ["Br", "1b", 0, 0, 0.5]], "relaxed_in": "r²SCAN", "starting_structure": "a measured one from the Crystallography Open Database"}, "ground_state": {"method": "r²SCAN", "program": "our DFT code", "energy_above_hull_meV_per_atom": 0, "magnetic_order_without_4f_moments": "none"}, "notes_on_the_results": {"notes": ["The Born charges, as means over directions and each element's atoms, are 4.21 for Dy, 4.32 for Bi, −2.75 for O and −1.85 for Br. A line's dipole needn't follow from the mean Born charges, since their principal values run from 2.80 to 5.08 for Bi and from −3.84 to −2.17 for O.", "The remaining notes are on the crystal's structure and ground state.", "The ground state's band edges weren't searched for again with spin–orbit coupling, so its gap with that may be too wide."]}, "run_times": {"this_property": ["Our DFT code, r²SCAN DFPT Γ-point phonons, permittivity and Born charges with their ground state (8 atoms, 100 k-points, 400-point k-mesh for the field's response in a reduced basis, 1,176-point k-mesh for the sum of the electric susceptibility): 1.8 min on 16 vCPUs (AMD EPYC)."]}}